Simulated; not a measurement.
{"material": "amorphous Sn₇₉Ga₁₃In₈ oxide", "nominal_atomic_percent": {"Ga": 4.49, "In": 2.76, "O": 65.46, "Sn": 27.29}, "how_its_cells_were_made": "The learned potential PET-MAD-S 1.6 cooled 6 melts of about 100 atoms (starting temperature 3300 to 3700 K) at 73 to 81 K/ps, with its pressure corrected to DFT's, to 45% of their starting temperature, and then to 300 K in a few ps. VASP, in r²SCAN+rVV10 without spin, then relaxed each glass's atoms and volume at 0 K. Springs kept the hot anions from pairing. So fast a quench leaves more disorder than a real glass has, and the composition may really crystallise or unmix.", "cell": "Number 2 of 6. One cell's values scatter about the glass's.", "atoms_in_the_cell": {"Ga": 4, "In": 2, "O": 65, "Sn": 28}, "structure": {"method": "A learned potential's quench, last relaxed in r²SCAN+rVV10 by our DFT code.", "cubic_cell_side_angstrom": 10.621, "positions_angstrom": {"Ga": [[7.44, 0.27, 0.64], [9.26, 6.12, 9.37], [1.56, 4.67, 2.13], [1.13, 4.67, 5.03]], "In": [[4.92, 4.23, 4.69], [3.54, 9.57, 1.53]], "O": [[5.72, 0.64, 10.54], [3.19, 7.24, 4.23], [6.65, 1.05, 2.23], [0.43, 1.96, 0.67], [3.0, 0.34, 8.18], [8.5, 4.68, 10.16], [3.95, 9.15, 10.05], [1.39, 7.85, 10.25], [8.33, 4.19, 6.94], [1.38, 6.33, 5.94], [1.1, 3.58, 6.58], [2.77, 3.97, 4.45], [5.94, 3.93, 9.29], [5.92, 3.83, 1.39], [0.61, 8.96, 7.33], [2.87, 9.21, 6.07], [9.26, 7.41, 0.04], [5.33, 10.41, 7.38], [0.95, 4.69, 0.31], [1.14, 0.61, 3.77], [4.67, 2.4, 3.51], [9.28, 6.82, 5.13], [2.51, 6.29, 1.81], [7.17, 8.05, 3.37], [0.84, 10.18, 9.98], [0.55, 1.07, 6.65], [6.86, 8.82, 8.44], [8.06, 2.17, 0.04], [6.66, 6.03, 5.51], [1.52, 9.04, 2.02], [8.54, 1.4, 5.91], [0.26, 6.03, 8.5], [9.57, 2.64, 8.51], [6.41, 6.44, 0.46], [1.29, 2.07, 8.98], [8.13, 9.0, 6.1], [6.41, 0.31, 5.18], [4.18, 2.73, 7.46], [8.63, 6.86, 7.79], [9.42, 10.61, 0.96], [6.92, 3.47, 4.49], [4.68, 7.83, 1.7], [0.36, 8.64, 4.63], [2.62, 4.35, 8.84], [5.22, 5.75, 3.26], [3.24, 0.99, 1.83], [3.01, 1.11, 5.45], [8.81, 10.57, 8.8], [3.97, 6.01, 10.15], [9.93, 3.97, 4.87], [5.19, 8.14, 5.76], [3.23, 3.82, 1.49], [9.65, 8.07, 2.41], [8.22, 5.41, 2.53], [7.06, 9.01, 0.64], [8.81, 2.58, 2.75], [4.14, 5.33, 6.42], [9.0, 0.08, 3.64], [1.03, 2.97, 2.87], [0.61, 5.66, 3.43], [2.82, 7.36, 8.15], [4.39, 9.67, 3.61], [5.6, 6.63, 8.31], [6.75, 1.72, 8.06], [3.92, 2.27, 10.22]], "Sn": [[7.48, 1.52, 4.06], [10.34, 1.32, 2.47], [1.93, 6.05, 9.69], [1.19, 10.19, 5.58], [1.47, 7.43, 3.23], [10.15, 1.11, 9.66], [3.27, 7.15, 6.23], [7.87, 7.29, 1.58], [10.41, 7.19, 6.83], [2.09, 3.01, 10.5], [8.91, 8.74, 4.23], [5.17, 7.77, 3.67], [8.22, 5.03, 4.83], [5.7, 8.04, 9.93], [4.56, 10.3, 5.53], [2.21, 9.21, 8.81], [4.88, 1.22, 8.75], [7.5, 0.02, 7.24], [9.83, 2.78, 6.53], [7.93, 3.79, 1.32], [4.54, 5.61, 1.39], [2.29, 2.11, 7.25], [7.71, 3.33, 8.75], [4.53, 4.83, 8.35], [4.98, 2.03, 1.42], [10.57, 8.87, 0.66], [2.69, 2.06, 3.6], [6.86, 7.44, 6.94]]}}, "density": {"method": "The volume that VASP's r²SCAN+rVV10 gave after the learned potential's quench.", "known_error": "It was 4% from the measured density (root mean square) in 45 oxide glasses and dense films.", "g_per_cm3": 6.75}, "thermal_conductivity": {"method": "Calculated by the harmonic theory of Allen and Feldman, in r²SCAN+rVV10 without spin, by our plane-wave PAW DFT code. That relaxed the cell's atoms again at its volume, to 0.003 eV/Å, and found its force constants by perturbation theory, at 500 eV and Γ. They were interpolated to 4×4×4 wavevectors, with the long-ranged forces of the Born charges. A mode's diffusivity sums its couplings to the others by the heat flux, and we gave that sum's delta function a Gaussian's standard deviation of 1.1 meV, which is four spacings of the lower half of the modes. The modes have Bose–Einstein statistics, and the structure is frozen at every temperature. Anharmonicity, the long free paths of sound waves, any electrons' heat and a film's interfaces are left out.", "known_error": "It usually reads low, and it failed its check on films. For about 55 bulk oxide glasses at room temperature, it gave a median 0.8 of the measured value, and 0.65 to 1.1 for eight in ten. About a quarter of those were measured as diffusivities, which we multiplied by our own heat capacities. For 19 oxide and nitride films the median was 0.8 too, but that range was 0.5 to 1.6, and it predicted the changes between one laboratory's films no better than assuming none. In–Zn and In–Ga–Zn oxides read 0.45 to 0.75, and no oxide of Hf or Zr could be checked. Other temperatures are nearly unchecked, and the cold values can be much lower still, as Si₃N₄'s was at 100 K.", "at_300_k_w_per_m_k": 0.913, "along_x_y_and_z_at_300_k_w_per_m_k": [0.925, 0.894, 0.92], "by_temperature_w_per_m_k": {"100 K": 0.468, "150 K": 0.642, "200 K": 0.765, "250 K": 0.852, "300 K": 0.913, "400 K": 0.988, "500 K": 1.03, "600 K": 1.05}}, "dielectric_response": {"method": "Perturbation theory in r²SCAN+rVV10 by our DFT code, on a shifted 2×2×2 mesh, with the ions' part from the harmonic modes at Γ. One soft mode can dominate that part in a cell.", "known_error": "These weren't themselves checked against measurements. In 356 oxide cells both constants were a median 2% above those of a method in VASP, whose static constant erred by about 25% against measured oxides. That one was 1.6 to 1.8 times too high for five of nine films with much La or Zr, and only 0.4 to 0.6 of the four highest measured constants, those of Nb₂O₅, SrTa₂O₆, LaLuO₃ and a bismuth borate.", "electronic_dielectric_constant": 4.46, "static_dielectric_constant": 15.7, "mean_born_charges_e": {"Ga": 3.14, "In": 3.46, "O": -2.11, "Sn": 4.21}}, "run_times": ["r²SCAN+rVV10 relaxation, perturbation theory with a field and Allen–Feldman sums in our DFT code (99 atoms): 596 s on 16 vCPUs (AMD EPYC)."]}